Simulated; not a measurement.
{"property": "capture of carriers at a defect's level", "host": "α-quartz SiO₂", "formula": "SiO2", "space_group": "P3_221", "defect": "an interstitial O", "symbol": "O_i", "level": "(+1/0)", "series": ["Capture at the levels of O_i in α-quartz SiO₂", "Capture at the (+1/0) level of O_i in α-quartz SiO₂, alone and with a neighbouring defect", "Capture at the (+1/0) level of interstitials in α-quartz SiO₂", "Capture at the (+1/0) level of interstitial O, in several hosts"], "method": "Every value is calculated by DFT, and not measured, in our plane-wave PAW DFT code. Each is under its method's name: the screened hybrid HSE06; DD-r²SCAN, which is r²SCAN with a share of 1/ε∞ = 0.417 of unscreened exact exchange; the middle-range hybrid HISS; or plain r²SCAN, whose gap is too narrow. The cell has 144 sites, on r²SCAN's lattice, with one mean-value k-point and smooth cutoffs centred on 510 eV (HSE06 and HISS) and 540 eV (DD-r²SCAN and r²SCAN). Each charge's start came from a search of many sites, shapes and spins in r²SCAN and HSE06, on an earlier build. HSE06 relaxed those starts. To find two states that a downhill path joins, one charge's structure is then given the other charge and relaxed. Each method relaxed both states at those spins, and followed each along the line through the minima, with closed shells kept unpolarised. Lower electronic states were searched for at both minima's structures, and not at the other points. The points take a looser SCF tolerance than the default, which moved a test's energy by under 0.2 meV. Where the carrier leaves its orbital on the defect, the difference of the two curves is extended as a straight line. Levels have Kumagai and Oba's correction (Phys. Rev. B 89, 195205), and count from that method's own band edges. The ions beyond the cell are added, as a second vibration that a point charge displaces, to the relaxation energies, Huang–Rhys factors, light, barriers and cross-sections. Cross-sections follow Alkauskas, Yan and Van de Walle (Phys. Rev. B 90, 075202), on each method's anharmonic curves. All take HSE06's electron–phonon coupling with the bands within 26 meV of the edge, uncorrected for the cell's charge, and a point charge's Sommerfeld factor at HSE06's harmonic mean mass. That analysis is by our own code. There is no spin–orbit coupling, dispersion term, vibrational entropy or narrowing of the gap by vibrations.", "lab_check": {"result": "This kind missed most of the marks that were set before it was compared with measurements. Only its levels passed. The figures are HSE06's, mostly for Si, Ge and GaN, and no gate oxide or silicon nitride was checked.", "levels": "Passed in HSE06 and DD-r²SCAN, and missed in the other two. 55 of 57 were found, and missed by 0.13 eV on average (10% of the gap), and by up to 0.67. DD-r²SCAN's missed by 0.13, HISS's by 0.18 and r²SCAN's by 0.28. Differences within a host missed by 0.14 eV, which is 90% of their mean size, though those over 0.2 eV had the right sign in 93% of pairs. The only three in oxides (Ga₂O₃ and ZnO) were all about 0.4 eV too shallow (34 to 71% of their depth). HSE06's gaps of GaN and AlN are 8% too narrow, and the other hybrids' 5 to 16% too wide. Oxides' gaps may be further off.", "relaxation_energies": "Missed. 20 were too large by 0.17 eV on average (53% of the measured mean), as an offset and not a factor, and the other hybrids' were larger still. In GaN about 0.07 eV of that comes from how the measured ones are defined. Changes within a host were good to 28%, and those over 0.1 eV had the right sign in 96% of pairs. Ten phonon energies were 37% too low, largely as they leave out the ions beyond the cell.", "light": "Missed. All 16 energies were too low, by 0.45 eV on average (17%; DD-r²SCAN's missed by 12% and HISS's by 11%) and by up to 1.3 in ZnO, though changes over 0.2 eV within a host all had the right sign. Ten widths in GaN were within 11% on average, but their order was unreliable.", "cross_sections": "Missed badly. 30 of 44 got a value. The 16 that release under three times their relaxation energy were off by a median factor of 10, and by up to 10⁵. The other 14 were off by a median factor of about 6,000, and by up to 10¹⁰ or more, nearly all too low, as were all 7 at attractive centres.", "barriers": "Missed. The cross-sections' own had a value for only 11, which missed by 0.02 eV on average, or as much as their size. Of the 16 classical barriers on the curves, 8 were under 0.1 eV, and the rest were 0.12 to 2.3 eV. So a high barrier or a small cross-section here doesn't show that the real capture is slow."}, "known_error": "A random sample, of 69 levels of 25 defects, was repeated in HSE06 in a cell about twice as large, at one k-point. In gaps over 2 eV the levels moved by 0.3% of the gap on average, the relaxation energies by 1.5% of their mean and the barriers by 5% of theirs. In narrower gaps those were 1.3%, 7% and 27%, the last mostly in a few cases. Cross-sections typically moved under twofold, but at worst by over 10⁵ (in Ge). By the later, fuller set of those repeats, about one in nine distances between the minima, and one in seven Huang–Rhys factors, moved by 10% or more. Searching 26 crossings in all coordinates changed their barriers by about 20% of their mean, and lowered 5 by over 0.1 eV. In a small cell, VASP's HSE06 repeated 172 sums of the two relaxation energies to 0.3% of their mean in the wider gaps, and to 0.5% in the narrower. In one more it ended in another electronic state, and was 55% higher. A barrier that rests on an extended curve is rough. Searching 61 defects again, with three times the random moves, found a lower state at 7 of their 183 stable charges (4%).", "definitions": "Q is the mass-weighted distance along the straight line from the higher charge's minimum (x = 0) to the lower's (x = 1). A charge's relaxation energy is its energy at the other's structure above its own minimum. Its phonon energy is from the cell's curvature along Q about that minimum, and its Huang–Rhys factor counts the phonons in its relaxation. A barrier on the curves is the least classical energy at which the two states meet, with the carrier at its band's edge. Tunnelling or a crossing off the line can make a real activation energy far lower, and a repulsive centre's field adds to it. Marcus's is (released − λ)²/4λ, for the mean relaxation energy λ, where the two are within twofold. A capture is inverted if it releases more than the final charge's relaxation energy. Light's energies are vertical ones, between the level and that band's edge. They're given where they lie in the gap and both charges keep the carrier on the defect, and don't show that it glows. A width is at half height, for a Gaussian. It takes one vibration along the line for all those in the cell, and so is narrower than they would give wherever soft and stiff ones both take part. A cross-section is for direct capture by many phonons alone, into one final structure, and is the coefficient over √(3kT/m), with the density-of-states mass. It leaves out capture through excited or hydrogen-like states, other vibrations, Auger capture and light, so a real one can be far larger. The carrier is taken to be in its band, though many oxides trap holes by themselves. A host's atom between the sites, with an empty site beside it, has sometimes just swung aside by about 1 Å, with its bonds whole. A small v is a vacancy.", "notes_with_values_in_HSE06_unless_they_name_another_method": ["Some of these results are doubtful; see the notes after them."], "band_gap_eV": {"HSE06": 7.82, "DD-r²SCAN": 10.58, "HISS": 8.97, "r²SCAN": 6.61}, "level_above_valence_band_eV": {"HSE06": 1.11, "DD-r²SCAN": 2.71, "HISS": 1.68, "r²SCAN": 0.26}, "distance_between_the_minima_u½Å": {"HSE06": 2.99, "DD-r²SCAN": 2.94, "HISS": 2.92, "r²SCAN": 2.92}, "longest_move_of_an_atom_Å": {"HSE06": 0.36, "DD-r²SCAN": 0.35, "HISS": 0.35, "r²SCAN": 0.36}, "part_of_each_relaxation_energy_from_ions_beyond_the_cell_eV": 0.33, "states": [{"charge": 1, "net_spin_μB": 1, "structure_in_HSE06": "One O lies 0.76 Å from a 2-fold site of O, with 1 O at 1.30 Å and 1 Si at 1.78 Å. Of the host's other atoms, these have drawn apart: O–Si from 1.62 to 2.52 Å.", "relaxation_is_a_rough_one_from_an_extended_curve_in": "HSE06 and r²SCAN", "relaxation_energy_eV": {"HSE06": 1.61, "DD-r²SCAN": 1.9, "HISS": 1.83, "r²SCAN": 1.47}, "phonon_energy_meV": {"HSE06": 35, "DD-r²SCAN": 38, "HISS": 38, "r²SCAN": 30}, "Huang_Rhys_factor": {"HSE06": 39.0, "DD-r²SCAN": 44.0, "HISS": 42.0, "r²SCAN": 40.0}}, {"charge": 0, "net_spin_μB": 0, "structure_in_HSE06": "One O lies 0.82 Å from a 2-fold site of O, with 1 O at 1.44 Å and 1 Si at 1.65 Å. Of the host's other atoms, these have drawn apart: O–Si from 1.62 to 2.33 Å.", "relaxation_energy_eV": {"HSE06": 1.95, "DD-r²SCAN": 2.08, "HISS": 2.04, "r²SCAN": 1.77}, "phonon_energy_meV": {"HSE06": 40, "DD-r²SCAN": 42, "HISS": 41, "r²SCAN": 38}, "Huang_Rhys_factor": {"HSE06": 44.0, "DD-r²SCAN": 45.0, "HISS": 44.0, "r²SCAN": 40.0}}], "electron_capture": {"reaction": "O_i(+1) + e⁻ → O_i(0)", "centre": "attractive", "energy_released_eV": {"HSE06": 6.71, "DD-r²SCAN": 7.87, "HISS": 7.29, "r²SCAN": 6.35}, "barrier_rests_on_an_extended_curve_in": "r²SCAN", "barrier_on_the_curves_eV": {"HSE06": "over 2.5", "DD-r²SCAN": "over 2.5", "HISS": "over 2.5", "r²SCAN": "over 2.5"}, "Marcus's_barrier_eV": {"HSE06": "over 2.5", "DD-r²SCAN": "over 2.5", "HISS": "over 2.5", "r²SCAN": "over 2.5"}, "emitted_light_eV": {"HSE06": 4.77, "DD-r²SCAN": 5.79, "HISS": 5.25, "r²SCAN": 4.58}, "its_width_at_0_K_eV": {"HSE06": 0.76, "DD-r²SCAN": 0.79, "HISS": 0.79, "r²SCAN": 0.75}, "absorbed_light_that_frees_the_carrier_eV": {"DD-r²SCAN": 9.77}, "doubts_on_the_cross_section": "In HSE06 the capture releases over three times its relaxation energy, where one vibration gives far too little, and other routes usually take over. An attractive centre often captures much faster through its hydrogen-like states.", "direct_multiphonon_cross_section_at_300_K_cm²": {"HSE06": "under 1e-24", "DD-r²SCAN": "under 1e-24", "HISS": "under 1e-24", "r²SCAN": "under 1e-24"}, "in_HSE06": {"coupling_eV_per_u½Å": 0.045, "coupling_taken_at": "O_i(+1)", "Sommerfeld_factor_at_300_K": 25.0}}, "hole_capture": {"reaction": "O_i(0) + h⁺ → O_i(+1)", "centre": "neutral", "energy_released_eV": {"HSE06": 1.11, "DD-r²SCAN": 2.71, "HISS": 1.68, "r²SCAN": 0.26}, "barrier_rests_on_an_extended_curve_in": "HSE06 and r²SCAN", "barrier_on_the_curves_eV": {"HSE06": 0.05, "HISS": 0.0}, "Marcus's_barrier_eV": {"HSE06": 0.06, "DD-r²SCAN": 0.07, "HISS": 0.01, "r²SCAN": 0.29}, "emitted_light_eV": {"DD-r²SCAN": 0.81}, "absorbed_light_that_frees_the_carrier_eV": {"HSE06": 3.06, "DD-r²SCAN": 4.79, "HISS": 3.73, "r²SCAN": 2.03}, "direct_multiphonon_cross_section_at_300_K_cm²": {"HSE06": 2.1e-16, "DD-r²SCAN": 8.4e-17, "HISS": 7.4e-16, "r²SCAN": 7.8e-20}, "its_range_among_the_hybrids_in_decades": 0.9, "in_HSE06": {"coupling_eV_per_u½Å": 0.0052, "coupling_taken_at": "O_i(+1)", "Sommerfeld_factor_at_300_K": 1.0, "coefficient_at_300_K_cm³_per_s": 1.2e-09, "cross_section_cm²": {"150 K": 2.5e-16, "450 K": 1.9e-16}, "its_activation_energy_near_300_K_eV": 0.0}}, "agreement_between_methods": {"the_level_lies": {"in the gap's lower half": "HSE06, DD-r²SCAN, HISS and r²SCAN"}, "the_lower_barrier_on_the_curves_is": {"the hole's": "HSE06, DD-r²SCAN, HISS and r²SCAN"}, "the_electron's_capture_is": {"inverted": "HSE06, DD-r²SCAN, HISS and r²SCAN"}, "the_hole's_capture_is": {"not inverted": "HSE06, HISS and r²SCAN", "inverted": "DD-r²SCAN"}, "range_of_λ_among_the_hybrids_as_percent_of_its_mean": 11}, "atoms_in_HSE06": {"orbital_that_takes_the_carrier": "By Löwdin's projections at x = 0.5 and one k-point, which can make like atoms differ, it has 45% on O1 (mostly p) and 42% on O2 (mostly p), and 0% on the half of the atoms that is furthest from the defect.", "bonds_and_near_distances_that_change_most_Å_from_+1_to_0": ["O2–O1 1.295 → 1.441", "Si1–O1 1.784 → 1.648", "Si2–O2 1.761 → 1.641", "O5–Si1 1.570 → 1.604", "Si2–O6 1.578 → 1.606", "Si1–O3 1.573 → 1.601"], "columns": "atom | place at x = 0, in Å from the defect's middle | move to x = 1, in Å | moments at x = 0 and 1, in μB | Bader charges likewise", "nearest_atoms": ["O1 | 0.00 0.00 0.00 | -0.33 -0.03 -0.13 | 0.47 0.00 | -0.42 -0.83", "O2 | 0.54 0.16 -1.17 | -0.04 0.08 -0.12 | 0.43 0.00 | -0.47 -0.88", "Si1 | 0.07 1.55 0.89 | -0.02 -0.22 -0.16 | 0.02 0.00 | 3.33 3.34", "O3 | -0.89 1.02 2.02 | 0.04 0.01 0.01 | 0.00 0.00 | -1.66 -1.67", "Si2 | 1.44 -1.28 -1.62 | -0.09 0.15 0.07 | 0.02 0.00 | 3.32 3.33", "O4 | 1.60 1.59 1.25 | -0.01 -0.15 -0.12 | 0.02 0.00 | -1.65 -1.67", "O5 | -0.40 2.66 -0.13 | 0.01 -0.02 0.04 | 0.00 0.00 | -1.67 -1.67", "O6 | 2.31 -0.56 -2.72 | 0.02 -0.03 0.02 | 0.01 0.00 | -1.65 -1.66"]}, "curves_in_HSE06": {"columns": "x | Q in u½Å | the cell's energy in eV above its own minimum, of O_i(+1) | of O_i(0). Brackets mark a point that the curve leaves out, as one charge's electrons are changing their state there or before it, and a dash one that wasn't obtained.", "points": ["-1.56 | -4.65 | 2.558 | 8.321", "-1.09 | -3.25 | 1.365 | 6.109", "-0.69 | -2.05 | 0.579 | 4.250", "-0.32 | -0.96 | 0.133 | 2.735", "0.00 | 0.00 | 0.000 | 1.616", "0.25 | 0.75 | 0.085 | 0.924", "0.50 | 1.49 | 0.339 | 0.415", "0.75 | 2.24 | 0.735 | 0.104", "1.00 | 2.99 | (1.151) | 0.000", "1.29 | 3.85 | (1.542) | 0.140", "1.60 | 4.78 | – | 0.597", "1.92 | 5.74 | – | 1.393", "2.27 | 6.77 | – | 2.589"]}, "host_crystal": {"primitive_cell_Å": ["4.9192 0.0000 0.0000", "-2.4596 4.2602 0.0000", "0.0000 0.0000 5.4160"], "supercell_matrix": [[-2, 1, 0], [-2, -3, 0], [2, 1, 2]], "nearest_image_Å": 13, "means_over_directions_in_r²SCAN": {"optical_permittivity": 2.4, "static_permittivity": 4.5, "mean_longitudinal_optical_phonon_meV": 124}, "masses_of_one_band_and_valley_in_HSE06": {"electron": {"density_of_states": 0.49, "harmonic_mean": 0.49}, "hole": {"density_of_states": 4.2, "harmonic_mean": 3.0}}}, "notes_on_the_results": {"notes_with_values_in_HSE06_unless_they_name_another_method": ["This O_i(+1) lies 0.02 eV above the lowest that was found at that charge. The level between the two charges' lowest states is at 1.13 eV from the valence band's edge.", "When the lowest O_i(+1) was given an electron, it relaxed to a state 0.18 eV above the lowest O_i(0).", "A level that involves a strongly relaxed state can depend on the cell. "]}, "run_times": ["HSE06 relaxation and search for lower electronic states in our DFT code, 4 runs (145 atoms): 19 to 26 s each on one H200.", "HSE06 in our DFT code: both charges' relaxations, the points of both curves, and the searches for lower electronic states (145 atoms): 105 s on one H200.", "HSE06 relaxation of the perfect supercell, and band edges in the primitive cell, in our DFT code (144 atoms): 15 s on one H200.", "HSE06 electron–phonon couplings with the band edges in our DFT code (145 atoms): 115 s on one H200.", "DD-r²SCAN in our DFT code: both charges' relaxations, the points of both curves, and the searches for lower electronic states (145 atoms): 188 s on one H200.", "DD-r²SCAN relaxation of the perfect supercell, and band edges in the primitive cell, in our DFT code (144 atoms): 14 s on one H200.", "HISS in our DFT code: both charges' relaxations, the points of both curves, and the searches for lower electronic states (145 atoms): 139 s on one H200.", "HISS relaxation of the perfect supercell, and band edges in the primitive cell, in our DFT code (144 atoms): 24 s on one H200.", "r²SCAN in our DFT code: both charges' relaxations, the points of both curves, and the searches for lower electronic states (145 atoms): 399 s on 32 vCPUs (AMD EPYC).", "r²SCAN relaxation of the perfect supercell, and band edges in the primitive cell, in our DFT code (144 atoms): 10 s on 32 vCPUs (AMD EPYC)."]}